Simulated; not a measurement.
{"formula": "Ca2Ni4Sn3Ge", "space_group": "P-4m2", "property": "Bader charges", "method": {"name": "r²SCAN, with Bader's analysis of the density", "program": "our DFT code", "known_error": "In our tests on over 100 crystals, our DFT code's and VASP's mean charges of an element differed by 0.01 e in the median, and by about 0.3 e at most, in perchlorates, where our DFT code's match a calculation with all the electrons."}, "notes": ["Sites are numbered by element in the order of the structure's list, and are given only where an element's atoms differ by 0.05 e or more.", "A Bader charge is not an oxidation state: in a salt it's usually smaller, and in an alloy it also counts how the atoms share the space.", "Our own script averages the atoms' charges, and gives any maximum of the density on a bond between two like atoms of a non-metal or metalloid to those atoms.", "Electrons between the atoms, as in an electride, count as an atom's unless the density has a maximum there.", "The values leave out spin–orbit coupling."], "structure": {"cell": {"a": 4.301, "c": 10.185}, "sites": [["Ca", "2g", 0, 0.5, 0.2513], ["Ni", "1a", 0, 0, 0], ["Ni", "1b", 0.5, 0.5, 0], ["Ni", "2g", 0, 0.5, 0.6222], ["Sn", "1c", 0.5, 0.5, 0.5], ["Sn", "2g", 0, 0.5, 0.8709], ["Ge", "1d", 0, 0, 0.5]], "relaxed_in": "r²SCAN", "starting_structure": "a calculated one from the Alexandria database"}, "values": {"mean_charges_e": {"Ca": 1.41, "Ni": -0.54, "Sn": -0.11, "Ge": -0.32}, "charges_of_unlike_sites_e": {"Ni1": -0.46, "Ni2": -0.46, "Ni3": -0.62, "Sn1": 0.07, "Sn2": -0.21}, "mean_basin_volumes_Å3": {"Ca": 14.0, "Ni": 17.1, "Sn": 23.9, "Ge": 20.5}}, "ground_state": {"method": "r²SCAN", "program": "our DFT code", "energy_above_hull_meV_per_atom": 54, "magnetic_order": "none"}, "run_times": {"this_property": ["Our DFT code, r²SCAN single point with Bader charges (10 atoms, 486 k-points): 94 s on 4 vCPUs (Intel Xeon)."]}}